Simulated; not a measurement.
{"formula": "YbBr2", "space_group": "Pbcn", "property": "phonon spectrum", "method": {"name": "harmonic phonons by finite displacements in r²SCAN+rVV10", "program": "The DFT code for the forces and phonopy 4.13 for the interpolation, with our own scripts for the force constants and sums", "known_error": "In our tests of r²SCAN on insulators without moments, the highest optical frequency at Γ, without any longitudinal shift, was typically 1.3% from the measured one (91 crystals) and the entropy at 298 K 1.2% (62), with nine in ten within about 6 and 4%, but one soft polar mode was 30% too low."}, "notes": ["The force constants are from frozen waves at 8 distinct wavevectors, on a superlattice that is at least 13 Å across.", "The LO–TO splitting is from Born charges and ε∞ found by perturbation theory with r²SCAN.", "The optical frequencies at Γ are without the shift of the longitudinal modes.", "The sums over the modes are given whether or not the crystal survives to each temperature, and leave out anharmonicity and thermal expansion.", "An instability between the calculated wavevectors could be missed, as could a weak one to a uniform strain.", "The Debye temperature is that of a Debye spectrum with the same mean frequency, and can lie far from the usual one, which rests on the sound waves.", "The dispersion's lines are in the reciprocal axes of the conventional cell, and run from Γ up to the wave that doubles the primitive cell. A point with * is interpolated, which is least sure for the lowest branches, and can make a real mode imaginary. At ζ = 0 the longitudinal modes have their shift for that direction.", "Wavevectors q are in the reciprocal axes of the conventional cell.", "The values leave out spin–orbit coupling.", "The remaining notes are on the crystal's structure and ground state.", "A real form can lie above another if it is made at high pressure or temperature. DFT can also misrank two forms, as r²SCAN puts rutile above anatase, and hcp Co above bcc.", "r²SCAN binds trivalent Yb too weakly, by about 0.6 eV for each Yb atom beyond its usual error, and divalent YbCl₂ by 0.4, in our tests against measurement.", "r²SCAN puts ytterbium's filled 4f states too high, so the real gap may be much wider than r²SCAN's.", "With spin–orbit coupling a gap in r²SCAN+rVV10 is usually too narrow, so it needn't be nearer the real one than the gap without."], "values": {"has_imaginary_modes": false, "highest_frequency_cm-1": 173, "optical_frequencies_at_gamma_cm-1": [32, 39, 41, 43, 45, 48, 55, 56, 56, 59, 62, 66, 72, 82, 100, 104, 109, 111, 113, 116, 122, 126, 126, 128, 131, 139, 143, 144, 145, 149, 153, 159, 160], "highest_longitudinal_frequency_at_gamma_cm-1": 173, "frequencies_at_zone_boundary_cm-1": {"q = (1/2, 1/2, 0)": [25, 25, 36, 36, 37, 37, 45, 45, 51, 51, 55, 55, 59, 59, 73, 73, 96, 96, 96, 96, 114, 114, 121, 121, 125, 125, 129, 129, 140, 140, 149, 149, 155, 155, 161, 161], "q = (0, 1/2, 0)": [26, 26, 30, 30, 37, 37, 49, 49, 53, 53, 55, 55, 67, 67, 81, 81, 82, 82, 91, 91, 111, 111, 121, 121, 126, 126, 131, 131, 142, 142, 151, 151, 154, 154, 165, 165], "q = (0, 0, 1/2)": [27, 27, 29, 29, 38, 38, 38, 38, 52, 52, 52, 52, 69, 69, 70, 70, 84, 84, 107, 107, 112, 112, 119, 119, 128, 128, 129, 129, 146, 146, 148, 148, 157, 157, 159, 159], "q = (1/2, 0, 0)": [30, 30, 32, 32, 41, 41, 42, 42, 55, 55, 62, 62, 68, 68, 68, 68, 87, 87, 88, 88, 111, 111, 124, 124, 124, 124, 128, 128, 140, 140, 148, 148, 159, 159, 167, 167], "q = (1/2, 0, 1/2)": [30, 30, 30, 30, 39, 39, 39, 39, 54, 54, 54, 54, 77, 77, 77, 77, 84, 84, 84, 84, 116, 116, 116, 116, 128, 128, 128, 128, 144, 144, 144, 144, 159, 159, 159, 159], "q = (0, 1/2, 1/2)": [33, 33, 33, 33, 39, 39, 39, 39, 59, 59, 59, 59, 72, 72, 72, 72, 86, 86, 86, 86, 115, 115, 115, 115, 131, 131, 131, 131, 143, 143, 143, 143, 161, 161, 161, 161], "q = (1/2, 1/2, 1/2)": [34, 34, 34, 34, 37, 37, 37, 37, 50, 50, 50, 50, 65, 65, 65, 65, 100, 100, 100, 100, 117, 117, 117, 117, 128, 128, 128, 128, 144, 144, 144, 144, 156, 156, 156, 156]}, "dispersion_cm-1": {"(ζ, 0, 0)": {"ζ = 0": [0, 0, 0, 32, 39, 41, 43, 45, 52, 55, 56, 59, 60, 62, 66, 72, 82, 100, 104, 109, 111, 113, 116, 122, 126, 126, 128, 131, 139, 143, 144, 149, 153, 159, 160, 173], "ζ = 1/4*": [17, 21, 30, 36, 36, 37, 41, 44, 50, 52, 60, 61, 62, 69, 72, 72, 76, 88, 101, 104, 109, 114, 118, 123, 124, 127, 127, 129, 141, 142, 142, 152, 154, 160, 162, 171], "ζ = 1/2": [30, 30, 32, 32, 41, 41, 42, 42, 55, 55, 62, 62, 68, 68, 68, 68, 87, 87, 88, 88, 111, 111, 124, 124, 124, 124, 128, 128, 140, 140, 148, 148, 159, 159, 167, 167]}, "(0, ζ, 0)": {"ζ = 0": [0, 0, 0, 32, 39, 41, 43, 45, 48, 55, 56, 56, 62, 66, 66, 72, 82, 100, 104, 109, 111, 113, 116, 122, 126, 128, 131, 132, 139, 143, 145, 149, 153, 159, 160, 169], "ζ = 1/4*": [14, 17, 28, 32, 37, 39, 43, 47, 48, 54, 55, 61, 63, 67, 71, 77, 78, 94, 97, 103, 109, 114, 118, 123, 124, 128, 131, 131, 141, 144, 147, 150, 153, 158, 161, 168], "ζ = 1/2": [26, 26, 30, 30, 37, 37, 49, 49, 53, 53, 55, 55, 67, 67, 81, 81, 82, 82, 91, 91, 111, 111, 121, 121, 126, 126, 131, 131, 142, 142, 151, 151, 154, 154, 165, 165]}, "(0, 0, ζ)": {"ζ = 0": [0, 0, 0, 34, 39, 41, 43, 45, 48, 55, 56, 56, 59, 62, 66, 72, 82, 100, 104, 109, 111, 116, 122, 123, 126, 126, 128, 131, 143, 144, 145, 149, 153, 159, 160, 164], "ζ = 1/4*": [15, 16, 30, 34, 39, 40, 42, 43, 45, 47, 52, 56, 63, 64, 66, 71, 95, 96, 98, 102, 115, 115, 121, 121, 124, 128, 130, 130, 144, 145, 145, 152, 152, 159, 159, 162], "ζ = 1/2": [27, 27, 29, 29, 38, 38, 38, 38, 52, 52, 52, 52, 69, 69, 70, 70, 84, 84, 107, 107, 112, 112, 119, 119, 128, 128, 129, 129, 146, 146, 148, 148, 157, 157, 159, 159]}}, "density_of_states": {"bin_width_cm-1": 10, "percent_of_modes": [0, 1, 4, 11, 8, 9, 7, 5, 5, 4, 2, 7, 11, 4, 9, 8, 4, 0]}, "mean_frequency_cm-1": 93, "mean_frequency_by_element_cm-1": {"Yb": 80, "Br": 99}, "debye_temperature_of_the_mean_frequency_K": 178, "widest_gap_cm-1": 0, "zero_point_energy_meV_per_atom": 17.2, "vibrational_free_energy_meV_per_atom": {"50 K": 15, "100 K": 6, "200 K": -27, "298 K": -73, "600 K": -256, "1000 K": -559}, "vibrational_entropy_J_per_K_mol_atoms": {"50 K": 11.0, "100 K": 23.5, "200 K": 39.3, "298 K": 48.9, "600 K": 66.2, "1000 K": 78.9}, "isochoric_heat_capacity_J_per_K_mol_atoms": {"50 K": 14.5, "100 K": 21.1, "200 K": 23.9, "298 K": 24.4, "600 K": 24.8, "1000 K": 24.9}, "isochoric_specific_heat_at_298_K_J_per_g_K": 0.22, "mean_on_site_force_constant_N_per_m": {"Yb": 83, "Br": 56}, "rms_displacement_along_one_axis_at_298_K_Å": {"Yb": 0.137, "Br": 0.159}, "rms_displacement_along_one_axis_at_0_K_Å": {"Yb": 0.041, "Br": 0.054}, "rms_displacement_by_axis_at_298_K_Å": {"Yb": {"a": 0.143, "b": 0.134, "c": 0.133}, "Br": {"a": 0.164, "b": 0.16, "c": 0.153}}}, "structure": {"cell": {"a": 6.518, "b": 8.106, "c": 7.204}, "sites": [["Yb", "4c", 0, 0.1417, 0.25], ["Br", "8d", 0.2476, 0.1112, 0.5781]], "relaxed_in": "r²SCAN+rVV10", "starting_structure": "a calculated one from the Materials Project"}, "ground_state": {"method": "r²SCAN+rVV10", "program": "dft", "energy_above_hull_meV_per_atom": 15, "magnetic_order": "none"}, "notes_on_the_results": {"notes": ["The zone's boundary is listed only where a wave doubles the cell. The softest mode there has 69% of its kinetic energy on Yb and 31% on Br. Yb moves furthest.", "The spectrum has no gap wider than 6 cm⁻¹.", "The remaining notes are on the crystal's structure and ground state.", "The crystal lies 15 meV per atom above another structure of this formula, one built by analogy with a form of YbI₂, in space group P-3m1."]}, "run_times": {"this_property": ["r²SCAN+rVV10 single point, 46 runs: from 20 s (12 atoms, 192 k-points) to 3.6 min (24 atoms, 96 k-points) on 16 vCPUs, summing to 56 min.", "r²SCAN DFPT permittivity and Born charges with their ground state (12 atoms, 72 k-points, 288-point k-mesh for the field's response in a reduced basis): 4.3 min on 16 vCPUs (Intel Xeon).", "phonopy, phonon spectrum and thermal properties from given force constants (12 atoms): 3 s on 4 vCPUs (Intel Xeon).", "phonopy, phonon density of states from given force constants (12 atoms): 2 s on 4 vCPUs (Intel Xeon).", "phonopy, phonon dispersion from given force constants (12 atoms): 1 s on 4 vCPUs (Intel Xeon).", "Together these used 16 vCPU-hours."]}}